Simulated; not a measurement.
{"formula": "YSeF", "space_group": "P6_3/mmc", "property": "relaxed structure and formation energy", "method": {"name": "r²SCAN", "program": "dft", "known_error": "On oxides and halides in our tests, it missed measured formation enthalpies by 0.07 eV per atom and volumes by 1% on average. Its competing phases and elements may have used any of our builds. Put on one zero, their energies agreed within 0.13 meV per atom in nine of ten, but about one magnetic run in fifty ended in another state."}, "notes": ["A learned potential took the relaxation's first steps, and DFT finished it. No distortion of lower symmetry was looked for, except any that an order of spins or orbitals brings, so the crystal may be unstable against one.", "The hull is built from a list of measured and predicted phases of these elements, in the same method. Most of those were relaxed by a learned potential and then loosely by DFT, which in a few left the potential's cell as it was.", "In our tests the cohesive energies of 22 transition metals missed by 0.4 eV per atom on average, and a compound carries its elements' errors in proportion.", "A label such as Y1 counts that element's sites, in the structure's order.", "The formation energy is relative to hcp Y (ferromagnetic in r²SCAN, unlike the real metal; the moments lower that metal by about 40 meV per Y atom), trigonal Se and F₂ molecules.", "The gap in r²SCAN is typically 20 to 30% too narrow, by our tests."], "values": {"formation_energy_eV_per_atom": -3.176, "energy_above_hull_meV_per_atom": 39, "cohesive_energy_eV_per_atom": 5.68, "band_gap_eV": 2.25, "gap_is_direct": false, "least_direct_gap_eV": 3.05, "density_g_per_cm3": 4.83, "volume_Å3_per_atom": 21.41, "magnetic_order": "none", "dimensions_of_bonding": 3, "is_polar": false, "nearest_neighbours_Å": {"Y–F": 2.36, "Y–Se": 2.84}, "neighbours": {"Y1": "6 Se at 2.84 Å [YSe₆ octahedron]", "Y2": "6 F at 2.36 Å and 2 Se at 2.87 Å [YF₆Se₂ hexagonal bipyramid]", "Se": "4 Y (3 at 2.84 and 1 at 2.87 Å)", "F1": "3 Y at 2.36 Å", "F2": "3 Y at 2.36 Å"}, "lowest_mixture_of_other_formulas": [{"formula": "Y2Se3", "space_group": "Fddd", "share_of_atoms": 0.556, "formation_energy_eV_per_atom": -2.198, "structure_is_from": "the Materials Project"}, {"formula": "YF3", "space_group": "Pnma", "share_of_atoms": 0.444, "formation_energy_eV_per_atom": -4.486, "structure_is_from": "the Materials Project"}], "energy_above_that_mixture_meV_per_atom": 39}, "measured": ["Measured on YSeF (Pnma): volume 21.28 Å³/atom (diffraction)."], "structure": {"cell": {"a": 4.082, "c": 17.804}, "sites": [["Y", "2a", 0, 0, 0], ["Y", "2c", "1/3", "2/3", 0.25], ["Se", "4f", "1/3", "2/3", 0.089], ["F", "2b", 0, 0, 0.25], ["F", "2d", "1/3", "2/3", 0.75]], "relaxed_in": "r²SCAN", "before_relaxation": {"source": "a calculated one from the Alexandria database", "space_group": "P6_3/mmc", "cell": {"a": 4.12, "c": 17.895}, "sites": [["Y", "2a", 0, 0, 0], ["Y", "2c", "1/3", "2/3", 0.25], ["Se", "4f", "1/3", "2/3", 0.0886], ["F", "2b", 0, 0, 0.25], ["F", "2d", "1/3", "2/3", 0.75]]}}, "notes_on_the_results": {"notes": ["Through its 6 Se, Y1 shares edges with 6 Y, and corners with 6 Y (Y–Se–Y 124°). Through its 2 Se and 6 F, Y2 shares edges with 6 Y, and corners with 6 Y.", "Another structure of this formula, one from the Materials Project in space group P2_1/m, lies 27 meV per atom below the crystal. That structure has a formation energy of −3.203 eV per atom and 21.4 Å³ per atom, and is listed with 24 atoms in its primitive cell. On its own mesh of k-points, that structure's gap is 2.6 eV in r²SCAN. The Materials Project or the COD lists a sample in that space group.", "No moments survive from a start with parallel spins.", "The band gap is indirect, from Γ to M. The least direct gap lies at M."]}, "run_times": {"relaxation_and_ground_state": ["The learned potential PET-MAD, first guess at the structure, which DFT may not use (12 atoms): 10 s on 4 vCPUs (Intel Xeon).", "r²SCAN single point, 2 runs (12 atoms): 15 s (243 k-points) and 21 s (72 k-points, spin-polarised) on 4 vCPUs (Intel Xeon).", "r²SCAN relaxation (12 atoms, 72 k-points, 5 steps): 17 s on 4 vCPUs (Intel Xeon).", "r²SCAN single point with band energies, 2 runs (12 atoms, 72 k-points): 13 s (bands at 8 k-points) and 24 s (bands at 47 k-points) on 4 vCPUs (Intel Xeon).", "Together these used 6.7 vCPU-minutes."]}}